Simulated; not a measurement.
{"capacitor": "A film of wurtzite Al₀.₆₇Sc₀.₃₃N (0001), 8 cation planes thick, at the polar bulk's lattice, on Ti-ended TiN(111) and under Al(111)", "model": "It's a periodic stack at 0 K, which starts as one domain with abrupt, coherent interfaces, though the search may move their outermost anions. The two electrodes' slabs touch across the cell's boundary, which shorts the capacitor. The cell's area is 27.6 Å², each plane has 3 of the film's cations, and the electrodes are strained onto it. The alloy is one ordered arrangement, with the same composition in every layer, and its rarer cations in zigzag chains of neighbours across the film, so its gap can differ from a random alloy's. Unless a change is named, the film starts stoichiometric, in whole bilayers. Polarisation is counted from the flat, layered form's, so it points to the metal-polar face.", "method": "Plane-wave PAW DFT in VASP 6.6.1 at 520 eV, with 6 irreducible k-points, Gaussian smearing of 0.15 eV and no spin. For each face the learned potential PET-MAD proposed structures, from a basin-hopping search of the registry and the outermost atoms' places, at one orientation of the electrode. Where it found several low ones, they were ranked by three DFT steps each, in a film of 6 cation planes whose middle was held as in the bulk. PET-MAD alone chose the two electrodes' registry on each other. The whole stack's atoms and its third cell vector were then relaxed in r²SCAN+rVV10, with PET-MAD proposing the steps. Every other method is a single point on that structure. A barrier is the distance from the Fermi level to the film's band edge, extrapolated to its outermost cations along the straight line of the electrostatic potential at its middle's atoms, whose slope is the field. In a polar (001) fluorite that line is fitted with a tail from each face, which falls to 31% a plane, so its field is the one that the middle would have without the faces' distortions. r²SCAN+rVV10's edges are those of a crystal that repeats the film's middle, on a Γ-centred mesh and without spin–orbit coupling. Each other method's edges are those, moved by its difference from r²SCAN+rVV10 in the bulk. r²SCAN+rVV10, PBEsol, LDA and RPBE, whose gaps are too small, are each self-consistent in the whole stack, as is TASK, whose gap is wider. The values with HSE06's edges keep r²SCAN+rVV10's potential and Fermi level in the stack. The polarisation is the Berry phase of the crystal that repeats the middle, and the displacement field adds the electrons' response to the film's field, by PBEsol's optical permittivity. A layer's offset is null where it lacks a fifth or more of the bulk's anions. A contact is a pair within 1.2 times the sum of its covalent radii, and isn't a bond where anions lie between two metals.", "known_errors": "These ideal interfaces miss our marks against measured ones, which are rough, oxidised and full of defects. Our 52 barriers with HSE06's edges are a mean of 0.6 eV (28%) off, counting three that we couldn't calculate as wholly wrong, and their changes between electrodes 0.47 eV (94%), with 71% of signs right. In GaN the Fermi level always came out too near the valence band, by up to 1.2 eV. In our own tests, HSE06 in the whole stack differed from its edges alone by a mean of 0.15 eV, and by up to 0.7 (25%). An electrode twice as thick moved two stacks' barriers by up to 0.07 eV (3%), and Quantum ESPRESSO matched VASP's PBEsol barriers to a mean of 0.01 eV (under 1%). The barriers' changes on switching also miss our mark. Eight are a mean of 0.7 eV (130%) from measured ones, which is worse than guessing no change. SrRuO₃'s screening length on BaTiO₃ is 2.1 and 3.4 times two measured ones. An electrode twice as thick moved two stacks' changes by 0.05 eV (14 and 10%). The four built-in voltages that we checked against measurements were a mean of 1.3 V (about 190%) off, and two had the wrong sign. These energies have no measured values to be checked against. Faces of nearly the same energy can have very different barriers, and the search can miss a lower one. Between HfO₂, Hf₀.₅Zr₀.₅O₂ and ZrO₂ on one electrode, beyond the usual shift between those films, 30% of the barriers differed by over 0.25 eV (14% of their mean), and the worst by 2.5 eV, which can reverse the change on switching. So such a difference may come from the face that was found, and not from the film or electrode.", "doubts": ["Some of these results are doubtful; see the notes after them."], "the_film's_bulk": {"lattice": "stress-free", "atoms_in_its_cell": 12, "that_cell's_r²SCAN+rVV10_edges_A": [5.636, 5.657, 4.96], "angles_deg": [90.0, 90.0, 119.9], "gaps_eV": {"r²SCAN+rVV10": 3.28, "PBEsol": 2.8, "LDA": 2.75, "RPBE": 2.94, "TASK": 3.93, "HSE06": 4.2}, "the_polar_phase's_r²SCAN+rVV10_polarisation_across_the_film_uC_per_cm2": 106.3, "its_PBEsol_optical_permittivity": 5.7}, "the_bottom_electrode": {"crystal": "rock-salt TiN", "face": "Ti-ended TiN(111)", "r²SCAN+rVV10_bulk_a_b_c_A": [4.222, 4.222, 4.222], "principal_strains_to_fit_the_film_percent": [-5.1, -5.6], "atomic_planes": 7, "atoms_in_its_first_plane": {"Ti": 4}}, "the_top_electrode": {"crystal": "fcc Al", "face": "Al(111)", "r²SCAN+rVV10_bulk_a_b_c_A": [3.984, 3.984, 3.984], "principal_strains_to_fit_the_film_percent": [0.5, 0.0], "atomic_planes": 5, "atoms_in_its_first_plane": {"Al": 4}}, "on_switching": {"about": "Each polarity has its own lowest interfaces, so these include any change in their bonding or registry, which a real electrode may not follow. The effective screening length is ε₀ times the barrier's change over the displacement field's, and is negative where that bonding outweighs the imperfect screening.", "the_bottom_electrode": {"electron_barrier_with_the_polarisation_pointing_away_less_towards_it_eV": {"r²SCAN+rVV10": -1.2, "PBEsol": -1.07, "LDA": -1.04, "RPBE": -1.11, "TASK": -1.31, "the_methods_agree_in_sign": "yes", "PBEsol_on_a_finer_k-mesh": -1.1}, "r²SCAN+rVV10_effective_screening_length_A": -0.048}, "the_top_electrode": {"electron_barrier_with_the_polarisation_pointing_away_less_towards_it_eV": {"the_methods_agree_in_sign": "too close to tell"}}, "built-in_voltage_as_the_top's_electron_barrier_less_the_bottom's_interpolated_to_no_displacement_field_V": {"the_methods_agree_in_sign": "too close to tell"}, "mean_of_the_two_electron_barriers_upwards_less_downwards_eV": {"r²SCAN+rVV10": -0.62, "PBEsol": -0.56, "LDA": -0.55, "RPBE": -0.58, "TASK": -0.64, "the_methods_agree_in_sign": "yes"}, "energy_polarised_upwards_less_downwards_J_per_m2": {"r²SCAN+rVV10": -0.6, "PBEsol": -0.73, "LDA": -0.81, "RPBE": -0.45, "the_methods_agree_in_sign": "yes", "PBEsol_on_a_finer_k-mesh": -0.79}, "r²SCAN+rVV10_voltage_on_the_top_electrode_that_would_make_both_equally_stable_to_first_order_V": 0.27}, "polarised_upwards": {"outcome": "It stays polar, with 102% of the bulk's polarisation across its middle.", "between_the_outermost_cation_planes_A": 17.41, "barriers_at_the_bottom_and_top_eV": {"HSE06's edges on r²SCAN+rVV10's line-up": {"for_electrons": [0.96, 1.44], "for_holes": [3.27, 2.79]}, "r²SCAN+rVV10": {"for_electrons": [0.62, 1.1], "for_holes": [2.69, 2.21]}, "PBEsol": {"for_electrons": [0.46, 0.83], "for_holes": [2.37, 1.99]}, "LDA": {"for_electrons": [0.44, 0.77], "for_holes": [2.34, 2.01]}, "RPBE": {"for_electrons": [0.54, 0.96], "for_holes": [2.44, 2.01]}, "TASK": {"for_electrons": [0.86, 1.5], "for_holes": [3.1, 2.46]}, "PBEsol_on_a_finer_k-mesh": {"for_electrons": [0.44, 0.85], "for_holes": [2.39, 1.98]}}, "upward_field_in_the_film_MV_per_cm": {"r²SCAN+rVV10": 2.8, "PBEsol": 2.1, "LDA": 1.9, "RPBE": 2.4, "TASK": 3.6}, "r²SCAN+rVV10_in_the_middle": {"upward_polarisation_of_its_structure_at_no_field_uC_per_cm2": 108.9, "upward_displacement_field_uC_per_cm2": 110.3, "strain_across_the_film_percent": 0.6}, "r²SCAN+rVV10_cation_planes_from_the_bottom": {"height_A": [0.0, 2.46, 4.94, 7.44, 9.94, 12.42, 14.89, 17.41], "cations'_offset_above_their_layer's_anions_A": [0.62, 0.51, 0.52, 0.52, 0.52, 0.52, 0.51, 0.56], "that_offset_in_the_bulk_A": [0.5, 0.5, 0.5, 0.5, 0.5, 0.5, 0.5, 0.5], "states_at_the_Fermi_level_per_eV_and_cation": [0.056, 0.0073, 0.00081, 0.0001, 0.00017, 0.00063, 0.0091, 0.058], "cations'_mean_Bader_charge_e": [2.14, 2.23, 2.23, 2.23, 2.23, 2.23, 2.23, 2.05]}, "r²SCAN+rVV10_interfaces": {"bottom": {"outermost_cations_to_the_electrode's_first_plane_A": 2.46, "that_plane's_buckling_A": 0.09, "outermost_non-metals'_heights_beyond_those_cations_A": {"N": [0.18, 0.82, 0.85]}, "contacts_from_the_film_to_the_electrode": [{"pair": "N–Ti", "per_nm2": 25.3, "shortest_and_mean_A": [2.23, 2.31]}, {"pair": "Al–Ti", "per_nm2": 14.5, "shortest_and_mean_A": [2.63, 2.86]}, {"pair": "Sc–Ti", "per_nm2": 14.5, "shortest_and_mean_A": [2.69, 3.18]}], "Bader_charge_of_the_electrode's_nearer_half_e_per_nm2": 5.76, "outermost_non-metals'_mean_Bader_charges_e": {"N": -2.18}, "search": "Of 192 structures relaxed on PET-MAD, no other was distinct and low enough to try in DFT."}, "top": {"outermost_cations_to_the_electrode's_first_plane_A": 2.68, "that_plane's_buckling_A": 0.02, "outermost_non-metals'_heights_beyond_those_cations_A": {"N": [-0.57, -0.56, -0.54]}, "contacts_from_the_film_to_the_electrode": [{"pair": "Al–Al", "per_nm2": 3.6, "shortest_and_mean_A": [2.73, 2.73]}, {"pair": "Sc–Al", "per_nm2": 10.9, "shortest_and_mean_A": [3.08, 3.1]}], "Bader_charge_of_the_electrode's_nearer_half_e_per_nm2": -3.05, "outermost_non-metals'_mean_Bader_charges_e": {"N": -2.24}, "search": "PET-MAD relaxed 192 structures, and DFT tried 2. In J/m² over the chosen one they had 0.01, 0.00 in r²SCAN+rVV10, roughly, and -0.04, 0.00 on PET-MAD."}}, "r²SCAN+rVV10_structure": {"formula": "N36Sc8Al36Ti16", "cell_A": [[5.636, 0.0, 0.0], [-2.818, 4.905, 0.0], [0.081, 3.222, 41.555]], "only_these_atoms_are_printed": "those from 0.7 Å inside the outermost cations' planes to 3.7 Å outside", "atoms_x_y_z_A": "N 4.54 1.61 -3.68; N 3.14 4.09 -3.66; N 1.75 1.60 -3.64; N 0.31 4.05 -3.64; Ti 1.72 4.89 -2.48; Ti 0.31 2.40 -2.48; Ti 3.15 2.49 -2.47; Ti -1.08 4.88 -2.40; N 1.70 3.10 -0.85; N 4.52 1.76 -0.82; N -0.86 4.89 -0.18; Al -0.05 3.22 -0.01; Al 2.77 1.64 -0.01; Sc 2.70 4.88 0.01; N 0.06 3.11 16.85; N 2.88 1.75 16.85; N 2.65 4.89 16.88; Al 1.87 3.25 17.37; Al 4.68 1.62 17.41; Sc -0.94 4.88 17.46; Al -1.00 3.19 20.08; Al 0.46 0.78 20.09; Al 3.29 0.72 20.09; Al 1.86 3.19 20.10"}}, "polarised_downwards": {"outcome": "It stays polar, with 105% of the bulk's polarisation across its middle.", "between_the_outermost_cation_planes_A": 17.47, "barriers_at_the_bottom_and_top_eV": {"HSE06's edges on r²SCAN+rVV10's line-up": {"for_electrons": [2.16, 1.48], "for_holes": [2.2, 2.89]}, "r²SCAN+rVV10": {"for_electrons": [1.83, 1.14], "for_holes": [1.62, 2.31]}, "PBEsol": {"for_electrons": [1.53, 0.89], "for_holes": [1.44, 2.07]}, "LDA": {"for_electrons": [1.47, 0.84], "for_holes": [1.44, 2.08]}, "RPBE": {"for_electrons": [1.65, 1.01], "for_holes": [1.46, 2.1]}, "TASK": {"for_electrons": [2.17, 1.46], "for_holes": [1.92, 2.63]}, "PBEsol_on_a_finer_k-mesh": {"for_electrons": [1.54, 0.88], "for_holes": [1.43, 2.09]}}, "r²SCAN+rVV10_in_the_middle": {"upward_polarisation_of_its_structure_at_no_field_uC_per_cm2": -111.1, "upward_displacement_field_uC_per_cm2": -113.1, "strain_across_the_film_percent": 0.4}, "r²SCAN+rVV10_cation_planes_from_the_bottom": {"height_A": [0.0, 2.51, 4.99, 7.49, 9.98, 12.47, 14.97, 17.47], "cations'_offset_above_their_layer's_anions_A": [-0.55, -0.52, -0.53, -0.53, -0.53, -0.53, -0.53, -0.51], "that_offset_in_the_bulk_A": [-0.5, -0.5, -0.5, -0.5, -0.5, -0.5, -0.5, -0.5], "states_at_the_Fermi_level_per_eV_and_cation": [0.021, 0.0066, 0.00088, 0.00019, 8.1e-05, 0.00036, 0.0023, 0.022], "cations'_mean_Bader_charge_e": [1.75, 2.22, 2.23, 2.23, 2.23, 2.22, 2.23, 2.22]}, "r²SCAN+rVV10_interfaces": {"bottom": {"outermost_cations_to_the_electrode's_first_plane_A": 2.61, "that_plane's_buckling_A": 0.21, "outermost_non-metals'_heights_beyond_those_cations_A": {"N": [-0.58, -0.58, -0.51]}, "contacts_from_the_film_to_the_electrode": [{"pair": "Sc–Ti", "per_nm2": 25.3, "shortest_and_mean_A": [2.78, 3.69]}, {"pair": "Al–Ti", "per_nm2": 21.7, "shortest_and_mean_A": [3.01, 3.03]}], "Bader_charge_of_the_electrode's_nearer_half_e_per_nm2": -0.08, "outermost_non-metals'_mean_Bader_charges_e": {"N": -2.23}, "search": "PET-MAD relaxed 192 structures, and DFT tried 4. In J/m² over the chosen one they had 0.00, 0.58, 0.59, 0.72 in r²SCAN+rVV10, roughly, and 0.00, 0.15, 0.19, 0.21 on PET-MAD."}, "top": {"outermost_cations_to_the_electrode's_first_plane_A": 2.59, "that_plane's_buckling_A": 0.85, "outermost_non-metals'_heights_beyond_those_cations_A": {"N": [0.37, 0.58, 0.58]}, "contacts_from_the_film_to_the_electrode": [{"pair": "N–Al", "per_nm2": 10.9, "shortest_and_mean_A": [1.92, 1.94]}, {"pair": "Sc–Al", "per_nm2": 14.5, "shortest_and_mean_A": [2.96, 3.26]}], "Bader_charge_of_the_electrode's_nearer_half_e_per_nm2": 5.89, "outermost_non-metals'_mean_Bader_charges_e": {"N": -2.28}, "search": "PET-MAD relaxed 192 structures, and DFT tried 4. In J/m² over the chosen one they had 0.00, 0.16, 0.41, 0.45 in r²SCAN+rVV10, roughly, and 0.00, 0.07, 0.30, 0.31 on PET-MAD."}}, "r²SCAN+rVV10_structure": {"formula": "N36Sc8Al36Ti16", "cell_A": [[5.636, 0.0, 0.0], [-2.818, 4.905, 0.0], [0.272, -2.577, 41.86]], "only_these_atoms_are_printed": "those from 0.7 Å inside the outermost cations' planes to 3.7 Å outside", "atoms_x_y_z_A": "Ti 3.78 0.05 -2.74; Ti -0.42 2.53 -2.58; Ti 2.38 2.48 -2.58; Ti 0.93 0.06 -2.54; Al -1.81 3.30 -0.02; Al 1.01 1.69 -0.01; Sc 3.80 0.04 0.03; N 0.27 0.04 0.51; N 2.79 1.85 0.58; N -0.03 3.14 0.58; Al 2.87 1.73 17.37; Al 0.05 3.26 17.38; Sc 0.12 0.04 17.67; N 3.58 0.05 17.84; N -1.68 3.09 18.05; N 1.14 1.90 18.05; Al 3.22 0.02 19.78; Al 1.31 2.30 19.92; Al -1.42 2.80 19.93; Al 0.03 0.06 20.63"}}, "notes_on_the_results": {"doubts": ["The bottom electrode is strained by up to 5.6%.", "With the film polarised downwards, the top electrode's plane 1, counted from the film, rearranged, with atoms 0.4 Å (rms) from its crystal's sites."]}, "run_times": ["r²SCAN+rVV10 relaxation of the film's bulk crystal in VASP (12 atoms): 1,844 s on 32 vCPUs (AMD EPYC).", "r²SCAN+rVV10, PBEsol, LDA, RPBE, TASK band edges of the film's bulk crystal in VASP (12 atoms): 82 s on 32 vCPUs (Intel Xeon).", "HSE06 band edges of the film's bulk crystal in VASP (12 atoms): 927 s on 32 vCPUs (AMD EPYC).", "r²SCAN+rVV10 Berry phases and PBEsol optical permittivity of the film's bulk crystal in VASP (12 atoms): 672 s on 32 vCPUs (AMD EPYC).", "r²SCAN+rVV10 relaxation of an electrode's bulk crystal in VASP, 2 runs (4 to 8 atoms): 194 to 752 s each on 16 vCPUs (AMD EPYC).", "search for an interface's structure with the learned potential PET-MAD, 4 runs (44 to 52 atoms): 140 to 251 s each on 32 vCPUs (AMD EPYC, Intel Xeon).", "first relaxation of a capacitor with the learned potential PET-MAD, 11 runs (56 to 96 atoms): 14 to 21 s each on 8 vCPUs (AMD EPYC, Intel Xeon).", "r²SCAN+rVV10 relaxation of a capacitor in VASP, with steps from PET-MAD, 11 runs (56 to 96 atoms): 546 to 2,947 s each on 32 vCPUs (AMD EPYC, Intel Xeon).", "search for the contact between two electrodes with the learned potential PET-MAD (48 atoms): 41 s on 32 vCPUs (AMD EPYC).", "r²SCAN+rVV10 single point of a capacitor in VASP, with Bader charges by critic2, 2 runs (96 atoms): 789 to 845 s each on 32 vCPUs (AMD EPYC).", "PBEsol, LDA, RPBE single points of a capacitor in VASP, 2 runs (96 atoms): 498 to 655 s each on 32 vCPUs (AMD EPYC, Intel Xeon).", "PBEsol single point of a capacitor in VASP, 2 runs (96 atoms): 591 to 806 s each on 32 vCPUs (AMD EPYC, Intel Xeon).", "r²SCAN+rVV10 single point of a capacitor with spin in VASP, 2 runs (96 atoms): 2,246 to 2,445 s each on 32 vCPUs (AMD EPYC).", "TASK single point of a capacitor in VASP, 2 runs (96 atoms): 694 to 771 s each on 32 vCPUs (Intel Xeon).", "r²SCAN+rVV10 band edges and Berry phase of a crystal that repeats the film's middle in VASP, 2 runs (12 atoms): 74 to 99 s each on 32 vCPUs (AMD EPYC)."]}